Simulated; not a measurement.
{"formula": "Cs4CaNi3F12", "space_group": "R-3m", "property": "electronic permittivity and Born charges", "method": {"name": "HSE06 perturbation theory, with the ions held, on the structure from r²SCAN+U (U = 2.4 eV on Ni), in its magnetic order", "program": "dft", "known_error": "In our tests of HSE06 on 15 magnetic insulators, beside four in which it gave no value or didn't finish, the electronic permittivity was typically 6% from the measured one, and no crystal's mean error was much over 10%, except in two compounds of Eu, whose values were 20 and 51% too high."}, "notes": ["The indices and the reflectance, at normal incidence, hold well below the gap and above the vibrations, and the polarisability is by Clausius and Mossotti's relation. A single permittivity is a mean over directions, and the single index and the reflectance follow from the mean electronic permittivity. The principal indices are listed lowest first, and the birefringence is their spread.", "Tensors have x along a and y in the plane of a and b, and a Born tensor is that of the atom at its site's listed position, with a row for each direction of the field. An element's sites are numbered in the structure's order.", "The structure's stability wasn't tested in HSE06.", "The remaining notes are on the crystal's structure and ground state.", "In our tests on five chlorides and bromides, the gap in r²SCAN with a U was up to 1.5 eV too narrow. We have tested no fluoride, whose gap may be several eV too narrow.", "r²SCAN+U can choose the wrong magnetic order, or give one to a crystal that really has none."], "caution": "The crystal's structure or ground state is in some doubt; see the notes after the results.", "structure": {"cell": {"a": 6.222, "c": 30.075}, "sites": [["Cs", "6c", 0, 0, 0.1307], ["Cs", "6c", 0, 0, 0.285], ["Ca", "3a", 0, 0, 0], ["Ni", "3b", 0, 0, 0.5], ["Ni", "6c", 0, 0, 0.4102], ["F", "18h", 0.1414, 0.8586, 0.4564], ["F", "18h", 0.1583, 0.8417, 0.6248]], "relaxed_in": "r²SCAN+U (U = 2.4 eV on Ni)", "starting_structure": "a calculated one from the Materials Cloud three-dimensional crystals database, as copied in the data set Massive Atomic Diversity"}, "values": {"electronic_permittivity": 2.34, "refractive_index": 1.53, "principal_refractive_indices": [1.525, 1.525, 1.536], "birefringence": 0.011, "reflectance_below_the_gap": 0.044, "electronic_polarisability_Å3_per_formula_unit": 24.7, "electronic_permittivity_tensor": [[2.33, 0, 0], [0, 2.33, 0], [0, 0, 2.36]], "born_charges_e": [{"site": "Cs1", "mean": 1.36, "tensor": [[1.43, 0, 0], [0, 1.43, 0], [0, 0, 1.23]]}, {"site": "Cs2", "mean": 1.38, "tensor": [[1.38, 0, 0], [0, 1.38, 0], [0, 0, 1.37]]}, {"site": "Ca", "mean": 2.54, "tensor": [[2.55, 0, 0], [0, 2.55, 0], [0, 0, 2.51]]}, {"site": "Ni1", "mean": 1.96, "tensor": [[1.75, 0, 0], [0, 1.75, 0], [0, 0, 2.38]]}, {"site": "Ni2", "mean": 2.07, "tensor": [[1.97, 0, 0], [0, 1.97, 0], [0, 0, 2.27]]}, {"site": "F1", "mean": -1.13, "tensor": [[-1.17, 0.16, 0.03], [0.16, -0.99, -0.02], [0.02, -0.01, -1.25]]}, {"site": "F2", "mean": -1.22, "tensor": [[-1.34, 0.18, -0.27], [0.18, -1.12, 0.15], [-0.29, 0.17, -1.19]]}]}, "ground_state": {"method": "r²SCAN+U", "program": "dft", "energy_above_hull_meV_per_atom": 0, "magnetic_order": "ferromagnetic", "kind_of_order_is_decided_in_this_method": false}, "notes_on_the_results": {"notes": ["The remaining notes are on the crystal's structure and ground state.", "The magnetic order is undecided, since the lowest states are too close to rank with confidence."]}, "run_times": {"this_property": ["HSE06 single point (20 atoms, 16 k-points, spin-polarised): 27 s on 16 vCPUs (AMD EPYC).", "HSE06 DFPT permittivity and Born charges with their ground state (20 atoms, 16 k-points, further k-points of its own for the field's response, spin-polarised): 3.1 min on 32 vCPUs (AMD EPYC).", "Together these used 1.8 vCPU-hours."]}}